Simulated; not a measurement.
{"formula": "Rb4SnS4", "space_group": "P-43n", "property": "electric field gradients and quadrupole couplings", "method": {"name": "r²SCAN+rVV10", "program": "dft", "known_error": "In our tests on 74 crystals, 83 quadrupole couplings of various elements lay typically 10% from the measured ones, and within 25% four times in five, though small ones can be far off."}, "notes": ["The gradients are for atoms at rest. Vzz is the tensor's principal value of largest size. A coupling is the size of eQVzz/h, for the isotope's tabulated quadrupole moment Q (Stone, IAEA, INDC(NDS)-0833, 2021). A site's number counts its element's sites in the structure's order.", "Spin–orbit coupling is left out, which can move the gradients at and beside Sn. In our tests it moved some heavy elements' by next to nothing, and Bi's in Bi₂Se₃ by over half.", "The remaining notes are on the crystal's structure and ground state.", "The gap in r²SCAN+rVV10 is typically 20 to 30% too narrow, by our tests."], "caution": "The crystal's structure or ground state is in some doubt; see the notes after the results.", "values": {"sites": {"Rb1": {"Vzz_1e21_V_per_m2": -0.37, "asymmetry": 0.0, "Vzz_axis": "along ⟨111⟩ (towards a neighbouring Sn)", "isotope": "87Rb", "quadrupole_coupling_size_MHz": 1.19, "highest_NQR_line_MHz": 0.595}, "Rb2": {"Vzz_1e21_V_per_m2": 1.42, "asymmetry": 0.78, "Vzz_axis": "at 36° to its shortest bond (to S)", "isotope": "87Rb", "quadrupole_coupling_size_MHz": 4.58, "highest_NQR_line_MHz": 2.51}, "Sn1": {"Vzz_1e21_V_per_m2": 0.0}, "Sn2": {"Vzz_1e21_V_per_m2": 2.23, "asymmetry": 0.0}, "S1": {"Vzz_1e21_V_per_m2": 13.8, "asymmetry": 0.0, "isotope": "33S", "quadrupole_coupling_size_MHz": 23.2, "highest_NQR_line_MHz": 11.6}, "S2": {"Vzz_1e21_V_per_m2": 14.1, "asymmetry": 0.05, "isotope": "33S", "quadrupole_coupling_size_MHz": 23.7, "highest_NQR_line_MHz": 11.9}}}, "structure": {"cell": {"a": 13.425}, "sites": [["Rb", "8e", 0.1534, 0.1534, 0.1534], ["Rb", "24i", 0.085, 0.3475, 0.8629], ["Sn", "2a", 0, 0, 0], ["Sn", "6c", 0.25, 0.5, 0], ["S", "8e", 0.3971, 0.3971, 0.3971], ["S", "24i", 0.0994, 0.3474, 0.612]], "relaxed_in": "r²SCAN+rVV10", "starting_structure": "a measured one from the Crystallography Open Database"}, "ground_state": {"method": "r²SCAN+rVV10", "program": "dft", "energy_above_hull_meV_per_atom": 0, "magnetic_order": "none"}, "notes_on_the_results": {"notes": ["The remaining notes are on the crystal's structure and ground state.", "Learned potentials relaxed some other structures of this formula and put them higher, and DFT didn't calculate them, so one may still be lower."]}, "run_times": {"this_property": ["r²SCAN+rVV10 single point with electric field gradients (72 atoms, 3×3×3 k-mesh): 36 s on 16 vCPUs (AMD EPYC)."]}}